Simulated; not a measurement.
{"formula": "Zr3AsN", "space_group": "Cmcm", "property": "plasma frequency and Fermi velocity", "method": {"name": "r²SCAN", "program": "The DFT code and BoltzTraP2 26.3.1", "known_error": "In our tests on 28 metals, its plasma frequencies missed the measured ones by 13% in the median and were mostly too high, most of all in the magnets Fe and FeSn, at 1.7 and 2.6 times the measured."}, "notes": ["BoltzTraP2 interpolated the bands from 551 irreducible k-points. The sums over the Fermi surface are at 300 K, without spin–orbit coupling. The plasma frequency is Drude's, unscreened. All electrons are taken to have one mean free path λ, which isn't calculated. Correlations that make electrons heavier are left out."], "structure": {"cell": {"a": 3.5, "b": 11.176, "c": 8.537}, "sites": [["Zr", "4c", 0, 0.0588, 0.25], ["Zr", "8f", 0, 0.3683, 0.0543], ["As", "4c", 0, 0.7457, 0.25], ["N", "4a", 0, 0, 0]], "relaxed_in": "r²SCAN", "starting_structure": "a calculated one from the Alexandria database"}, "values": {"plasma_frequency_eV": 3.13, "rms_fermi_velocity_1e5_m_per_s": 4.58, "resistivity_times_mean_free_path_1e-16_ohm_m2": 24.5, "lowest_plasma_frequency_eV": 2.3, "highest_plasma_frequency_eV": 3.54, "resistivity_times_mean_free_path_along_best_axis_1e-16_ohm_m2": 17.9, "resistivity_times_mean_free_path_along_worst_axis_1e-16_ohm_m2": 42.7}, "ground_state": {"method": "r²SCAN", "program": "dft", "energy_above_hull_meV_per_atom": 0, "magnetic_order": "none"}, "notes_on_the_results": {"notes": ["The plasma frequency is 3.54 eV along c, 3.41 along a and 2.30 along b, with a root mean square of 3.13. On their own k-mesh, these sums have 0.30 states per eV and atom at the Fermi level.", "The resistivity times λ is 17.9 × 10⁻¹⁶ Ω m² along a, 23.3 along c and 42.7 along b, with a harmonic mean of 24.5."]}, "run_times": {"this_property": ["r²SCAN single point with band energies, 5 runs (10 atoms, 288 k-points): from 9 s (bands at 88 k-points) to 19 s (bands at 320 k-points) on 16 vCPUs (AMD EPYC), summing to 74 s.", "BoltzTraP2, band interpolation and Boltzmann transport, 3 runs (10 atoms, 6 bands): from 4 s (88 irreducible k-points) to 5 s (551 irreducible k-points) on 4 vCPUs (AMD EPYC), summing to 13 s.", "Together these used 21 vCPU-minutes."]}}